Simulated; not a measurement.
{"formula": "Ba3Lu4O9", "space_group": "R32", "property": "point defect", "of": {"defect": "Eu on Lu's site", "site_is_one_of": [["Lu", "6c", 0, 0, 0.157], ["Lu", "6c", 0, 0, 0.2819]]}, "method": {"name": "r²SCAN supercell at one k-point, searched from several starting structures in PBEsol, corrected for its size, and set against HSE06's band edges", "program": "VASP 6.6.1, with our DFT code for the band edges and the permittivity, and pydefect 0.10.1 for the correction", "known_error": "Levels of a 4f shell weren't checked against measurement, but in r²SCAN Eu's lay 1.1 and 2.9 eV nearer the valence band, in two crystals, than an empirical model of spectra puts them; formation energies were 0.5 eV off for Schottky and Frenkel pairs, nearly all in halides, and a like calculation of neutral oxygen vacancies was 0.8 eV off."}, "notes": ["Charges from +2 to −4 were calculated, in a supercell of 64 atoms whose images lie 10.8 Å apart. There, at one mean-value k-point, away from Γ, VASP relaxed 24 defect structures with PBEsol, and then, with r²SCAN, the best at each charge that the defect held. A relaxation stops, often at its first step in the second functional, once it is predicted to gain under 4 meV more in the first or 8 meV in the second, and that gain is counted. One that runs out of steps may have up to 50 meV left. The size correction (after Kumagai and Oba) uses a static permittivity of 21 to 58 by axis.", "Each charge's spin was set by Hund's rule. An electron that might trap itself beside it wasn't sought. Only the nearest neighbours are listed, so longer bonds may be left out.", "The remaining notes are on the crystal's structure and ground state.", "The gap in r²SCAN is typically 20 to 30% too narrow, by our tests."], "caution": "Some of these results are doubtful; see the notes after them.", "values": {"stable_charges": null, "transition_levels": null, "formation_energy_with_fermi_level_at_valence_band_top_eV": null, "formation_energy_with_fermi_level_in_mid_gap_eV": null}, "structure": {"cell": {"a": 5.999, "c": 24.889}, "sites": [["Ba", "3a", 0, 0, 0], ["Ba", "6c", 0, 0, 0.4183], ["Lu", "6c", 0, 0, 0.157], ["Lu", "6c", 0, 0, 0.2819], ["O", "9d", 0.5498, 0, 0], ["O", "18f", 0.0121, 0.4611, 0.4436]], "relaxed_in": "r²SCAN", "starting_structure": "a calculated one from the Open Quantum Materials Database"}, "ground_state": {"method": "r²SCAN", "program": "our DFT code", "energy_above_hull_meV_per_atom": 8, "magnetic_order": "none"}, "notes_on_the_results": {"notes": ["The band edges are HSE06's, by our DFT code, 4.7 eV apart. Aligned by the mean electrostatic potential, HSE06's valence-band top lies 0.97 eV below r²SCAN's, and its conduction-band bottom 0.16 eV above r²SCAN's, whose gap is 3.57 eV with the supercell's settings. Unless it is said below, a deep level stays put while those edges move, so its depth changes by that edge's shift.", "The defect's levels aren't settled, since at a charge of +2 the whole cell rearranged. Started from the same rearrangement, the perfect supercell falls by 0.52 eV in PBEsol, so at the search's rough settings the crystal itself isn't stable.", "The study goes on without counting those runs of the defect, so none of the numbers below is settled. That leaves no calculated state at a charge of +2, though one there may be stable. It may lie far lower, so any formation energy below may be far too high, and any charge beyond those that were calculated is a guess. r²SCAN also puts Lu's 4f levels so high that they would take a hole that belongs elsewhere. As the Fermi level rises through the gap, the defect's charge goes from +1 to 0, then −1, then −2. (+1/0) lies 0.93 eV above the valence-band top and 3.76 eV below the conduction-band bottom. (0/−1) lies 3.31 eV above the valence-band top and 1.39 eV below the conduction-band bottom. (−1/−2) lies 4.58 eV above the valence-band top and 0.12 eV below the conduction-band bottom.", "At a charge of 0, with six unpaired electrons and 97% of the atoms' spin on one Eu, it has 6 O at 2.21 to 2.46 Å, where Lu had 6 O at 2.16 to 2.36 Å. At a charge of −1, with seven unpaired electrons and 96% of the atoms' spin on one Eu, it has 6 O at 2.27 to 2.58 Å, where Lu had 6 O at 2.16 to 2.36 Å. At a charge of +1, with five unpaired electrons and 84% of the atoms' spin on one Eu, it has 6 O at 2.20 to 2.40 Å, where Lu had 6 O at 2.16 to 2.36 Å. At a charge of −2, with eight unpaired electrons and 92% of the atoms' spin on one Eu, it has 6 O at 2.27 to 2.58 Å, where Lu had 6 O at 2.16 to 2.36 Å.", "Formation energy, not settled: 0.07 eV with the Fermi level in mid-gap (−0.87 eV at the valence-band top and −1.44 eV at the conduction-band bottom), under the conditions of growth that favour the defect most, with chemical potentials, counted from the elements at 0 K, of −3.43 eV for Eu and −5.26 eV for Lu, in equilibrium with solid BaO from the Materials Project and solid BaEu₂O₄ from the Materials Project. Where the energy is below zero, the defect would form until it had moved the Fermi level.", "At a charge of −1 the defect can capture a hole from the valence-band top, which frees 3.31 eV. Its luminescence isn't settled, since its levels aren't, so these numbers are only for information. The atoms then move, by 1.7 amu^½ Å in mass-weighted distance, and give 0.82 eV to phonons, so the emission peaks at 2.48 eV. Of that relaxation, 0.43 eV is the correction for the cell's size, mostly for the ions' polarisation beyond it. The motion and its forces are only those within the cell. By the forces that set off that motion, the phonons' mean energy is 54 meV, and so the Huang–Rhys factor is 15. That makes the band 0.50 eV wide at half its height in the cold, and 0.56 eV at 300 K. The two states' parabolas cross 1.9 eV up, which is the classical barrier to capture without light. Any error in HSE06's gap passes into these energies.", "At a charge of +2 at least one starting structure didn't settle, or rearranged the whole cell, and is left out. It didn't settle on every site, so a lower one may have been missed. Where Eu has a partly filled d or f shell, its levels are less sure, since r²SCAN misplaces such a shell. Spin–orbit coupling is left out, though it is strong in the f shell of Eu. That near the conduction-band bottom, and at so high a charge, (−1/−2) may not lie in the gap at all, given the error of the correction for the cell's size.", "These further numbers aren't settled. A state at a charge of +2 isn't counted, since the whole cell rearranged, and some of the charge is in a band. If it is counted, then by r²SCAN's own states, at +2, +1, 0, −1, −2 and −3, (+2/+1) lies 0.50 eV above the valence-band top. A carrier in a wide orbital is counted from its band edge there, and moves with it from r²SCAN to HSE06. The energy of so spread a hole depends on the cell. At its one k-point, the perfect crystal's highest filled level lies 0.09 eV below the valence-band top. A rearranged cell's energy may include the 0.52 eV that the perfect supercell gains too.", "The remaining notes are on the crystal's structure and ground state.", "The crystal lies 8 meV per atom above another structure of this formula, one from the Materials Project in space group R3."]}, "run_times": {"this_property": ["Our DFT code, r²SCAN single point (16 atoms, 49 k-points): 8 s on 4 vCPUs (AMD EPYC).", "Our DFT code, HSE06 single point with band energies (16 atoms, 25 k-points, bands at 4 k-points): 2.3 min on 16 vCPUs (Intel Xeon).", "Our DFT code, r²SCAN single point with band energies (16 atoms, 108 k-points, bands at 4 k-points): 12 s on 4 vCPUs (AMD EPYC).", "Our DFT code, r²SCAN DFPT Γ-point phonons, permittivity and Born charges with their ground state (16 atoms, 49 k-points, further k-points of its own for the field's response): 56 s on 16 vCPUs (AMD EPYC).", "pydefect, finite-size charge corrections, 29 runs: 2 to 4 s each on 4 vCPUs, summing to 78 s.", "Its runs, timed or not, include those on the perfect crystal, and any on an element, but not those behind its hull of competing phases."]}}